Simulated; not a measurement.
{"formula": "Ti4InN", "space_group": "Cmcm", "property": "relaxed structure and formation energy", "method": {"name": "r²SCAN", "program": "dft", "known_error": "On alloys and other crystals with few anions or none in our tests, it missed measured formation enthalpies by 0.05 eV per atom and volumes by 1.5% on average. Its competing phases and elements may have used one too. Put on one zero, their energies agreed within 0.13 meV per atom in nine of ten, but about one magnetic run in fifty ended in another state."}, "notes": ["A learned potential took the relaxation's first steps, and DFT finished it. No distortion of lower symmetry was looked for, except any that an order of spins or orbitals brings, so the crystal may be unstable against one.", "The hull is built from a list of measured and predicted phases of these elements, in the same method. Most of those were relaxed by a learned potential and then loosely by DFT, which in a few left the potential's cell as it was.", "In our tests the cohesive energies of 22 transition metals missed by 0.4 eV per atom on average, and a compound carries its elements' errors in proportion.", "The states at the Fermi level are averaged over about 0.1 eV.", "A label such as Ti1 counts that element's sites, in the structure's order.", "The formation energy is relative to ω-Ti (lower in r²SCAN than its usual form), tetragonal In and N₂ molecules.", "Our list of phases has no other structure of this formula, so none was compared."], "caution": "Some of these results are doubtful; see the notes after them.", "values": {"formation_energy_eV_per_atom": -0.795, "energy_above_hull_meV_per_atom": 66, "cohesive_energy_eV_per_atom": 5.12, "band_gap_eV": 0.0, "states_at_fermi_level_per_eV_per_atom": 0.6, "unenhanced_sommerfeld_coefficient_mJ_per_K2_per_mol_of_atoms": 1.41, "density_g_per_cm3": 5.81, "volume_Å3_per_atom": 15.27, "magnetic_order": "ferrimagnetic", "kind_of_order_is_decided_in_this_method": false, "net_moment_μB_per_formula_unit": 0.28, "dimensions_of_bonding": 3, "is_polar": false, "nearest_neighbours_Å": {"Ti–N": 2.03, "Ti–In": 2.91}, "neighbours": {"Ti1": "2 N at 2.04 Å (180° apart), 8 Ti (2 at 2.86, 2 at 2.91 and 4 at 3.04 Å) and 4 In at 3.06 Å", "Ti2": "2 N at 2.21 Å (177° apart), 3 In (2 at 2.91 and 1 at 3.03 Å) and 10 Ti (4 at 2.97, 4 at 3.04 and 2 at 3.13 Å)", "Ti3": "1 N at 2.03 Å, 8 Ti at 2.61 to 3.13 Å and 3 In (2 at 2.97 and 1 at 3.07 Å)", "In": "13 Ti at 2.91 to 3.07 Å", "N": "6 Ti (2 at 2.03, 2 at 2.04 and 2 at 2.21 Å) [NTi₆ octahedron]"}, "lowest_mixture_of_other_formulas": [{"formula": "Ti6In2N", "space_group": "P-3m1", "share_of_atoms": 0.75, "formation_energy_eV_per_atom": -0.662, "structure_is_by_analogy": true}, {"formula": "Ti2N", "space_group": "P4_2/mnm", "share_of_atoms": 0.25, "formation_energy_eV_per_atom": -1.458, "structure_is_from": "the Materials Project"}], "energy_above_that_mixture_meV_per_atom": 66}, "structure": {"cell": {"a": 4.417, "b": 14.23, "c": 5.828}, "sites": [["Ti", "4a", 0, 0, 0], ["Ti", "4c", 0, 0.395, 0.25], ["Ti", "8f", 0, 0.2013, 0.5042], ["In", "4c", 0, 0.608, 0.25], ["N", "4c", 0, 0.8997, 0.25]], "relaxed_in": "r²SCAN", "before_relaxation": {"source": "a calculated one from the Alexandria database", "space_group": "Cmcm", "cell": {"a": 4.412, "b": 14.246, "c": 5.876}, "sites": [["Ti", "4a", 0, 0, 0], ["Ti", "4c", 0, 0.3933, 0.25], ["Ti", "8f", 0, 0.2015, 0.5048], ["In", "4c", 0, 0.6076, 0.25], ["N", "4c", 0, 0.899, 0.25]]}}, "notes_on_the_results": {"notes": ["Another order lies about as low in the rougher runs, and the net moment is small, so the kind of order isn't decided.", "DFT often gives a metal weak moments that the real one lacks, so this one's may not be real."]}, "run_times": {"relaxation_and_ground_state": ["The learned potential PET-MAD, first guess at the structure, which DFT may not use (12 atoms): 12 s on 4 vCPUs (AMD EPYC).", "r²SCAN single point, 17 runs: from 5 s (12 atoms, 162 k-points, light settings) to 3.4 min (12 atoms, 162 k-points, spin-polarised, light settings) on 4 vCPUs, summing to 14 min.", "r²SCAN single point, 8 runs (spin-polarised): from 8 s (24 atoms, 100 k-points, light settings) to 51 s (24 atoms, 240 k-points) on 16 vCPUs, summing to 2.6 min.", "r²SCAN relaxation (12 atoms, 216 k-points, spin-polarised, 7 steps): 74 s on 4 vCPUs (Intel Xeon 6975P-C).", "r²SCAN relaxation (24 atoms, 100 k-points, spin-polarised, 5 steps): 30 s on 16 vCPUs (Intel Xeon).", "r²SCAN single point, 15 runs (12 atoms, 162 k-points, spin-polarised, light settings): 48 s to 24 min each on 4 vCPUs, summing to 72 min.", "r²SCAN single point, 17 runs (12 atoms, 162 k-points, spin-polarised, light settings): 12 s to 2.8 min each on 16 vCPUs, summing to 17 min.", "r²SCAN single point with band energies (12 atoms, 480 k-points, bands at 238 k-points, spin-polarised): 4 s on one H100 GPU.", "Together these used 11 vCPU-hours and 4 s of an H100."]}}